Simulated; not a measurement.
{"formula": "SrIn2O4", "space_group": "Pnma", "property": "doping limits", "method": {"name": "r²SCAN supercells of the charged native defects, at one k-point, corrected for their size, and set against HSE06's band edges, with the energies of some that come near setting a limit from a larger supercell of 168 atoms", "program": "VASP 6.6.1, with our DFT code for the band edges and the permittivity, and pydefect 0.10.1 for the correction", "known_error": "Where two crystals' limits differed by 0.75 eV or more, the one with the lower value had reached the higher measured carrier density in 26 of 26 p-type pairs, mostly against three oxides, and 36 of 47 n-type ones, and in wide gaps the limits can be too hopeful by 0.7 eV or more."}, "notes": ["The limits are from vacancies of Sr, In and O; interstitial Sr, In and O; the antisites O on Sr, O on In, Sr on O, In on O, In on Sr and Sr on In. Of the sites of O, only three were calculated. Net charges are in brackets, with any spin. With its electrons paired, each is taken at its usual charges, or, if it has none, at growing charges of both signs, up to one that is too great for it, and beyond 4 only as far as its ions' full charges lead. Unpaired electrons are tried where one of those states has a level for them. A listed state needn't be the defect's stable one anywhere in the gap, and at a high charge may include carriers that the host traps beside it. The supercell has 84 atoms, and its images lie 9.8 Å apart. There, at one mean-value k-point, away from Γ, VASP relaxed 153 defect structures with PBEsol, and then, with r²SCAN, each defect's best at each charge that it held. A relaxation stops, often at its first step in the second functional, once it is predicted to gain under 4 meV more in the first or 8 meV in the second, and that gain is counted. One that runs out of steps may have up to 50 meV left. The size correction (after Kumagai and Oba) uses a static permittivity of 12.5 to 14.5 by axis.", "A limit is the Fermi level at which the first of these native defects costs nothing, and says nothing of whether a dopant dissolves or is shallow.", "The remaining notes are on the crystal's structure and ground state.", "The gap in r²SCAN is typically 20 to 30% too narrow, by our tests."], "caution": "Some of these results are doubtful; see the notes after them.", "values": {"host_band_gap_eV": 3.46, "p_type_limit_above_valence_band_eV": 0.86, "n_type_limit_below_conduction_band_eV": -0.51, "growth_for_these_limits": "the best for each doping"}, "structure": {"cell": {"a": 9.85, "b": 3.276, "c": 11.531}, "sites": [["Sr", "4c", 0.2442, 0.25, 0.1526], ["In", "4c", 0.0695, 0.25, 0.3887], ["In", "4c", 0.0812, 0.25, 0.8939], ["O", "4c", 0.0805, 0.25, 0.5745], ["O", "4c", 0.2933, 0.25, 0.8334], ["O", "4c", 0.3792, 0.25, 0.5211], ["O", "4c", 0.4773, 0.25, 0.2828]], "relaxed_in": "r²SCAN", "starting_structure": "a measured one from the Crystallography Open Database"}, "ground_state": {"method": "r²SCAN", "program": "our DFT code", "energy_above_hull_meV_per_atom": 0, "magnetic_order": "none"}, "notes_on_the_results": {"notes": ["Aligned by the mean electrostatic potential, HSE06's valence-band top lies 0.72 eV below r²SCAN's, and its conduction-band bottom 0.15 eV above r²SCAN's, whose gap is 2.60 eV with the supercell's settings. The chemical potentials are bounded by the crystal's competing phases, calculated in our DFT code with r²SCAN at 0 K, and by O₂ at 1000 K and 1 bar, with free energies from CODATA and the NIST-JANAF tables. Any lower form of its own formula is ignored.", "With r²SCAN, VASP also relaxed the defects that come within 0.2 eV of setting a limit in a larger supercell, of 168 atoms whose images lie 13.9 Å apart, and corrected them likewise. That changed their energies by +0.02 eV for the O vacancy (2+), −0.11 eV for the Sr vacancy (2−) and −0.03 eV for Sr on In (−). The results include those changes, while the structures and the other defects' energies are the first cell's. The first cell alone gave a p-type limit of 0.87 eV and an n-type limit of −0.56 eV. In our tests, doubling the cell once more moved such defects' pinning levels by 0.03 eV on average, either way, and by 0.16 at most.", "p-type limit: 0.86 eV, counted from the valence-band top into the gap. With the Fermi level there, the O vacancy (2+) costs nothing. This is in the growth that favours p-type doping most, with chemical potentials, counted from the elements at 0 K, of −4.85 eV for Sr, −3.22 eV for In and −1.10 eV for O, in equilibrium with O₂ gas at 1000 K and 1 bar and solid SrO from the Materials Project.", "In that growth, with the Fermi level at the valence-band top, the formation energies, in the order in which the donors would pin it, are −1.73 eV for the O vacancy (2+), −0.24 eV for In on O (5+), 0.38 eV for Sr on O (4+), 0.09 eV for In on Sr (+), 0.84 eV for interstitial In (3+), 1.28 eV for In on O (4+, spin 1/2), 1.91 eV for In on O (3+), 0.79 eV for the O vacancy (+, spin 1/2), 3.45 eV for Sr on O (3+, spin 1/2), 3.12 eV for interstitial Sr (2+), 4.06 eV for interstitial In (2+, spin 1/2), 4.65 eV for In on O (2+, spin 1/2), 6.09 eV for Sr on O (2+), 4.80 eV for O on Sr (+, spin 1/2), 5.54 eV for O on In (+), 6.19 eV for interstitial In (+) and 7.56 eV for In on O (+). Around the O vacancy (2+), its 3 nearest In (at first 2.16 Å away) move about 0.2 Å outwards.", "n-type limit: −0.51 eV, counted from the conduction-band bottom into the gap, and so inside the band. Only with the Fermi level there would the Sr vacancy (2−) and Sr on In (−) cost nothing. This is in the growth that favours n-type doping most, with chemical potentials, counted from the elements at 0 K, of −2.83 eV for Sr, 0.00 eV for In and −3.22 eV for O, in equilibrium with elemental In.", "In that growth, with the Fermi level at the conduction-band bottom, the formation energies, in the order in which the acceptors would pin it, are 1.02 eV for the Sr vacancy (2−), 0.51 eV for Sr on In (−), 2.55 eV for the In vacancy (3−), 5.69 eV for O on Sr (4−), 1.72 eV for In on Sr (−), 5.56 eV for O on Sr (3−, spin 1/2), 3.78 eV for interstitial O (2−), 7.57 eV for O on In (4−, spin 1/2), 9.66 eV for O on In (5−), 4.13 eV for the In vacancy (2−, spin 1/2), 7.21 eV for O on In (3−), 5.68 eV for O on Sr (2−), 7.74 eV for O on In (2−, spin 1/2), 4.24 eV for the Sr vacancy (−, spin 1/2), 4.30 eV for interstitial O (−, spin 1/2), 7.49 eV for O on Sr (−, spin 1/2), 8.33 eV for In on O (−) and 9.70 eV for O on In (−). Where a defect costs more at a greater charge, by these energies it never takes that charge with the Fermi level in the gap. For a lower form of O on In (5−) there is only a rough estimate from PBEsol, by which it would pin the Fermi level later. Around the Sr vacancy (2−), its 8 nearest O (at first 2.54 to 2.74 Å away) move about 0.1 Å outwards.", "HSE06 often falls short in a gap this wide. DD-RSH-CAM, a hybrid whose exact exchange follows the crystal's screening in r²SCAN, puts the band edges 4.6 eV apart, by our DFT code and without spin–orbit coupling. In oxides that is often 0.5 eV or more too wide. With its edges in place of HSE06's, the same defects would give a p-type limit of 1.72 eV and an n-type limit of −0.27 eV. In our tests on four oxides and nitrides, published n-type limits lay within about 0.2 eV of DD-RSH-CAM's, and three p-type ones between the two hybrids'.", "O on Sr (2+), O on In (3+) and O on In (2+) are left out, since each doesn't hold that charge here, and takes electrons from the valence band or from distant atoms. Sr on O (2−), Sr on O (−), In on O (3−) and In on O (2−) are left out, since each doesn't hold that charge here, and gives electrons to the conduction band or to distant atoms. Whether a defect holds a charge was tested only in PBEsol or r²SCAN, so a state that is left out might be held with the Fermi level between r²SCAN's band edge and HSE06's. The n-type limit lies beyond r²SCAN's own band edge, so such a state could pin the Fermi level sooner. A hole or an electron in a wide orbital that is made of a band's own states is taken to move with that band's edge from r²SCAN to HSE06. The formation energies above include that change, which is 0.15 eV for interstitial In (2+, spin 1/2), 0.72 eV for O on Sr (+, spin 1/2), 0.15 eV for Sr on O (3+, spin 1/2) and 0.72 eV for the Sr vacancy (−, spin 1/2)."]}, "run_times": {"this_property": ["Our DFT code, r²SCAN single point (28 atoms, 24 k-points): 14 s on 4 vCPUs (Intel Xeon 6975P-C).", "Our DFT code, HSE06 single point with band energies (28 atoms, 24 k-points, bands at 7 k-points): 2.5 min on 16 vCPUs (AMD EPYC).", "Our DFT code, r²SCAN single point with band energies (28 atoms, 81 k-points, bands at 4 k-points): 41 s on 4 vCPUs (Intel Xeon Platinum 8259CL).", "Our DFT code, r²SCAN DFPT Γ-point phonons, permittivity and Born charges with their ground state (28 atoms, 48 k-points, further k-points of its own for the field's response): 22 min on 4 vCPUs (Intel Xeon Platinum 8259CL).", "pydefect, finite-size charge corrections, 192 runs: 2 to 3 s each on 4 vCPUs (AMD EPYC), summing to 7.8 min.", "Our DFT code, r²SCAN DFPT permittivity and Born charges with their ground state (28 atoms, 48 k-points, further k-points of its own for the field's response): 88 s on 16 vCPUs (AMD EPYC).", "Our DFT code, RPA@r²SCAN dielectric matrix at one q-point with its ground state (28 atoms, 3 k-points, 1,552 empty bands, 150 eV screening cutoff): 34 s on 16 vCPUs (AMD EPYC).", "Our DFT code, DD-RSH-CAM single point (28 atoms, 24 k-points): 81 s on 16 vCPUs (AMD EPYC).", "Our DFT code, DD-RSH-CAM's screened stand-in single point with band energies (28 atoms, 24 k-points, bands at 7 k-points): 3.5 min on 16 vCPUs (AMD EPYC).", "Its runs, timed or not, include those on the perfect crystal, and any on an element, but not those behind its hull of competing phases."]}}